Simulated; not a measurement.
{"material": "Rh₂Si on InGaAs₂(001)", "family": "semiconductors under one contact", "design": {"semiconductor": "InGaAs2", "face": "(001)", "contact": "Rh2Si"}, "name": "Rh₂Si on InGaAs₂(001)", "semiconductor": "InGaAs2", "semiconductor_face": "(001)", "contact": "Rh2Si", "contact_structure": "Co₂Si type", "contact_space_group": "Pnma", "spin": "none, so any magnetic order is left out", "terminating_element": null, "segregated_element": null, "method": "Periodic cells of alternating semiconductor and contact, each with two interfaces and its own orientation of the contact, which takes the strain. The learned potential PET-MAD chose each cell's endings and arrangement. Our DFT code then relaxed all but the semiconductor's middle in r²SCAN (with that build's own PAW datasets, at 480 eV). That build's own runs of the bulk crystals set its energies and levels against tables of the crystals' lattices, energies of formation and HSE06 band edges. Those tables and the comparison with measurements were made beforehand, with older builds of our DFT code. A barrier joins r²SCAN's Fermi level to the bulk's HSE06 band edges through the electrostatic potential in that middle, with spin–orbit coupling in the valence edge. It and the interface energy are means of the cell's two interfaces. The interface energy is against the bulk semiconductor and the strained contact, whose strain energy is the learned potential's, at the chemical potentials given, which are in the middle of any range that is left free, and against the pure element for any added atoms. That with no reservoir has each cell at the potentials that favour it least, of those that the two crystals allow with the difference between the two mixed elements held as given. A relaxation has settled once its forces are under 0.12 eV/Å and the next step promises under 0.03 eV, or once they are under 0.35 eV/Å and two steps have gained under 0.03 eV.", "check_against_measurements": {"summary": "The calculated electron barriers were compared with 84 published values, for cleanly laid metals and a few silicides on 16 semiconductors, and their difference between two semiconductors under one contact was 0.42 eV off (root mean square), or 0.38 eV without two partly finished cases. Diamond, SiC, GaN and ZnO were then set aside, as their barriers had been 0.6 to 1.2 eV off in separate checks of changing the contact, and on the other eleven it was 0.30 eV off, against 0.58 eV for predicting none, with barriers that were 0.16 eV too low on average, and nearly 0.4 eV on ZnS, ZnTe and CdTe. The difference between two contacts on one III–V crystal was worse than predicting none, and so was that between two nitrides or other such compounds on Si or Ge. On Ge, counting a later comparison, six of the seven contacts that were calculated under 0.35 eV measure 0.49 to 0.60. The ordered alloys, InAs, GaSb, AlSb, AlP, BP, BAs, BeTe, CdSe, the polar faces of CdS, compound contacts on any of these but Si and Ge, hole barriers, interface energies and the effect of changing the face are unchecked.", "properties": {"electron barrier": {"bar": "missed, with an error in a change of 0.42 eV, against a bar of 0.40 and 1.50 for predicting no change, once two partly finished cases are counted", "least_change_taken_as_resolved": "0.45 eV"}}, "failed": {"a barrier's change between two contacts on one III–V crystal": "an error in a change of 0.22 eV, against a bar of 0.40 and 0.17 for predicting no change", "a barrier's change between two nitrides or other such compounds on Si or Ge": "an error in a change of 0.36 eV, against a bar of 0.40 and 0.26 for predicting no change"}}, "notes": ["with one cell, the barrier is that of the arrangement found, and another search could give a different one", "arsenic's chemical potential is against its layers as r²SCAN relaxed them, which lie much further apart than in grey arsenic", "every interface is clean and at 0 K; the search lets the outer 3 to 4 Å of each crystal mix, which for a reactive metal can take up most or all of the contact, as that may be only 11 Å thick", "the search is short and can miss the lowest arrangement, and the barriers have no image lowering or band bending", "the k-mesh is shifted to leave out the zone's centre, so states at a band's very edge aren't sampled; a negative barrier means that the Fermi level lies in the band, and its size is rough", "VASP supplied the band edges' small steps from the k-mesh to the true extrema, and the spin–orbit shift", "the two mixed elements' chemical potentials differ as the energies of formation of InAs and GaAs do, or as nearly as the contact allows", "InGaAs₂ is an ordered crystal, which stands for the alloy with equal parts"], "caution": "Some of these results are doubtful; see the notes after them.", "electron_barrier_eV": 0.11, "hole_barrier_eV": 0.41, "hse06_band_gap_eV": 0.52, "interface_energy_J_per_m2": 1.02, "interface_energy_with_no_reservoir_J_per_m2": 1.03, "values_are": "means over the cells", "cells_without_a_result": 0, "barrier_standard_error_eV": 0.14, "barrier_standard_error_is": "from the 0.14 eV by which such a contact's cells usually scatter", "chemical_potentials_against_the_elements_eV": {"In": -0.36, "Ga": -0.49, "As": -0.36, "Rh": -0.56, "Si": -1.12}, "cells": [{"contact_face": "(001)", "contact_strains_percent": [2.1, -5.3], "area_angstrom2": 103.5, "formula": "As55Ga24In31Rh90Si45", "electron_barrier_eV": 0.11, "hole_barrier_eV": 0.41, "interface_energy_J_per_m2": 1.02, "k_mesh": [4, 2, 1], "largest_force_eV_per_angstrom": 0.096, "relaxation_settled": true, "thickest_mixed_layer_angstrom": 0.3, "contact_atoms": 135, "contact_atoms_over_3.6_angstrom_from_the_semiconductors": 96, "structure_from_the_learned_potential": {"lattice_angstrom": [[4.154, 8.308, 0.0], [-8.308, 8.308, 0.0], [-0.9, -4.68, 44.142]], "species": ["Rh", "Rh", "Rh", "Rh", "Rh", "Si", "Si", "Si", "Si", "Si", "Rh", "Rh", "Rh", "Rh", "Rh", "Rh", "Rh", "Rh", "Rh", "Rh", "Si", "Si", "Si", "Si", "Si", "Rh", "Rh", "Rh", "Rh", "As", "As", "Rh", "As", "As", "As", "As", "In", "In", "In", "In", "In", "In", "As", "As", "As", "As", "As", "As", "Ga", "Ga", "Ga", "Ga", "Ga", "Ga", "As", "As", "As", "As", "As", "As", "In", "In", "In", "In", "In", "In", "As", "As", "As", "As", "As", "As", "Ga", "Ga", "Ga", "Ga", "Ga", "Ga", "As", "As", "As", "As", "As", "As", "In", "In", "In", "In", "In", "In", "As", "As", "As", "As", "As", "As", "Ga", "Ga", "Ga", "Ga", "Ga", "Ga", "As", "As", "As", "As", "As", "As", "In", "In", "In", "In", "In", "In", "As", "As", "As", "As", "As", "As", "Ga", "Ga", "Ga", "Ga", "Ga", "Ga", "As", "As", "As", "As", "As", "As", "As", "In", "In", "In", "In", "In", "In", "In", "Rh", "Rh", "Rh", "Rh", "Rh", "Si", "Si", "Si", "Rh", "Si", "Si", "Rh", "Rh", "Rh", "Rh", "Rh", "Rh", "Rh", "Rh", "Rh", "Si", "Si", "Si", "Si", "Si", "Rh", "Rh", "Rh", "Rh", "Rh", "Rh", "Rh", "Rh", "Rh", "Rh", "Si", "Si", "Si", "Si", "Si", "Rh", "Rh", "Rh", "Rh", "Rh", "Rh", "Rh", "Rh", "Rh", "Rh", "Si", "Si", "Si", "Si", "Si", "Rh", "Rh", "Rh", "Rh", "Rh", "Rh", "Rh", "Rh", "Rh", "Rh", "Si", "Si", "Si", "Si", "Si", "Rh", "Rh", "Rh", "Rh", "Rh", "Rh", "Rh", "Rh", "Rh", "Rh", "Si", "Si", "Si", "Si", "Si", "Rh", "Rh", "Rh", "Rh", "Rh", "Rh", "Rh", "Rh", "Rh", "Rh", "Si", "Si", "Si", "Si", "Si", "Rh", "Rh", "Rh", "Rh", "Rh"], "cartesian_positions_angstrom": [[-3.486, 14.669, -15.931], [1.427, 4.855, -15.954], [-4.273, 8.043, -15.896], [-1.043, 9.928, -15.885], [-1.988, 3.23, -15.899], [-3.209, 5.921, -15.622], [-2.439, 12.537, -15.498], [-5.824, 10.993, -15.514], [-0.835, 1.063, -15.501], [0.029, 7.749, -15.347], [-6.78, 8.878, -15.092], [2.333, 7.181, -14.85], [-1.031, 5.605, -14.764], [-3.505, 10.53, -14.727], [-0.181, 12.327, -14.525], [0.28, 3.068, -14.233], [-2.181, 8.153, -13.982], [-4.879, 12.954, -13.999], [1.059, 9.82, -13.919], [-5.629, 6.514, -13.856], [-3.842, 15.031, -13.699], [-4.475, 8.554, -13.634], [-2.123, 3.684, -13.578], [1.17, 5.297, -13.597], [-1.324, 10.344, -13.555], [-0.416, 0.536, -13.096], [-5.693, 10.383, -12.86], [0.284, 7.323, -12.814], [-2.334, 12.284, -12.537], [-4.37, 5.132, -12.368], [-6.535, 8.073, -12.054], [-0.717, 4.63, -12.035], [0.352, 2.526, -11.956], [1.753, 8.922, -11.797], [-4.687, 12.338, -11.744], [-1.756, 7.989, -11.663], [-1.898, 10.492, -10.536], [1.639, 6.146, -10.589], [-2.29, 14.052, -10.314], [-2.203, 5.863, -10.147], [-1.982, 2.762, -10.125], [-5.96, 10.302, -10.059], [-4.415, 14.543, -8.836], [0.016, 10.503, -8.685], [-4.332, 6.19, -8.678], [0.104, 2.073, -8.606], [-0.073, 6.225, -8.57], [-3.851, 10.349, -8.633], [-0.063, 12.488, -7.239], [-4.13, 8.277, -7.277], [-4.189, 12.499, -7.362], [-0.001, -0.059, -7.338], [0.042, 4.165, -7.218], [0.044, 8.355, -7.32], [-2.141, 12.478, -5.919], [-6.23, 8.296, -5.949], [2.115, 4.149, -5.906], [2.102, 8.313, -5.937], [-2.093, 4.151, -5.919], [-2.045, 8.306, -5.935], [-2.077, 10.385, -4.323], [-2.077, 14.54, -4.323], [-6.231, 10.385, -4.323], [2.077, 6.231, -4.323], [2.077, 10.385, -4.323], [-2.077, 6.231, -4.323], [0.0, 10.385, -2.726], [-4.154, 6.231, -2.726], [-4.154, 10.385, -2.726], [-4.154, 14.54, -2.726], [-0.0, 2.077, -2.726], [-0.0, 6.231, -2.726], [0.0, 12.462, -1.363], [-4.154, 8.308, -1.363], [-4.154, 12.462, -1.363], [0.0, 0.0, -1.363], [-0.0, 4.154, -1.363], [-0.0, 8.308, -1.363], [-2.077, 12.462, 0.0], [-6.231, 8.308, 0.0], [2.077, 4.154, 0.0], [2.077, 8.308, 0.0], [-2.077, 4.154, 0.0], [-2.077, 8.308, 0.0], [-2.077, 10.385, 1.597], [-2.077, 14.54, 1.597], [-6.231, 10.385, 1.597], [2.077, 6.231, 1.597], [2.077, 10.385, 1.597], [-2.077, 6.231, 1.597], [0.0, 10.385, 3.195], [-4.154, 6.231, 3.195], [-4.154, 10.385, 3.195], [-4.154, 14.54, 3.195], [-0.0, 2.077, 3.195], [-0.0, 6.231, 3.195], [0.0, 12.462, 4.557], [-4.154, 8.308, 4.557], [-4.154, 12.462, 4.557], [0.0, 0.0, 4.557], [-0.0, 4.154, 4.557], [-0.0, 8.308, 4.557], [-2.068, 12.472, 5.931], [-6.227, 8.286, 5.925], [2.082, 4.151, 5.932], [2.068, 8.327, 5.927], [-2.086, 4.171, 5.926], [-2.076, 8.254, 5.93], [-2.037, 10.356, 7.462], [2.054, 10.415, 7.516], [-6.248, 10.365, 7.509], [2.098, 6.247, 7.509], [-6.189, 6.23, 7.556], [-2.136, 6.2, 7.588], [-4.109, 10.257, 9.024], [0.001, 6.269, 9.093], [-0.034, 2.1, 9.103], [-4.127, 14.565, 9.118], [-0.016, 10.47, 9.145], [-4.181, 6.177, 9.301], [-4.118, 12.359, 10.265], [-0.019, 8.375, 10.42], [0.135, 4.2, 10.419], [-8.272, 8.368, 10.527], [-4.161, 8.308, 10.611], [-0.313, 12.4, 10.694], [-6.096, 12.092, 11.582], [2.06, 8.247, 11.761], [-1.97, 8.413, 11.866], [-2.439, 12.368, 11.995], [-6.228, 8.584, 12.027], [-0.891, 4.059, 12.67], [-3.266, 4.176, 12.853], [2.115, 5.921, 12.986], [-2.972, 14.668, 13.219], [-1.631, 10.09, 13.937], [-6.778, 10.978, 13.967], [-1.236, 7.081, 14.049], [2.146, 9.395, 14.096], [-4.196, 6.305, 14.184], [-3.284, 12.071, 14.363], [-5.798, 8.582, 14.54], [0.182, 4.953, 14.706], [0.622, 11.427, 15.077], [-4.841, 15.067, 15.085], [-4.336, 10.276, 15.582], [-7.82, 8.645, 15.752], [1.186, 6.852, 15.784], [-3.158, 8.15, 15.778], [-1.395, 12.29, 15.81], [-1.865, 4.649, 15.799], [-0.025, 8.901, 15.846], [-2.266, 14.447, 15.958], [-5.693, 12.575, 15.959], [-0.652, 2.522, 15.972], [-3.844, 5.324, 16.891], [-0.894, 6.558, 16.931], [-6.387, 10.076, 16.91], [2.562, 8.434, 17.01], [-3.3, 11.919, 17.063], [1.486, 10.477, 17.313], [-4.297, 14.02, 17.298], [-4.959, 7.397, 17.345], [0.79, 3.829, 17.408], [-1.71, 8.813, 17.516], [-0.729, 11.071, 17.798], [1.672, 6.016, 17.977], [-7.39, 7.759, 17.987], [-4.009, 9.487, 18.015], [-1.565, 4.23, 18.066], [-0.322, 1.868, 18.775], [-2.842, 6.99, 18.87], [-5.367, 11.882, 18.808], [0.421, 8.507, 18.763], [-1.91, 13.594, 18.739], [2.785, 8.081, 19.401], [-3.816, 4.752, 19.321], [-6.354, 9.795, 19.408], [-0.536, 6.383, 19.383], [-3.011, 11.535, 19.44], [1.341, 10.884, 19.75], [-5.288, 7.702, 19.745], [0.534, 4.275, 19.798], [-1.955, 9.41, 19.795], [-4.427, 14.268, 19.713], [-7.74, 8.378, 20.761], [-1.934, 5.019, 20.734], [-4.417, 10.11, 20.767], [1.413, 6.7, 20.74], [-1.059, 11.772, 20.746], [-0.88, 2.904, 21.106], [-3.353, 7.993, 21.114], [-5.825, 12.904, 21.117], [-0.036, 9.597, 21.135], [-2.489, 14.576, 21.073], [2.274, 9.099, 21.697], [-4.347, 5.85, 21.67], [-6.87, 10.778, 21.716], [-1.051, 7.454, 21.642], [-3.52, 12.486, 21.708], [-3.123, 3.321, 22.589], [-5.608, 8.32, 22.561], [0.186, 4.981, 22.58], [-2.282, 9.991, 22.573], [-4.78, 14.946, 22.567], [-7.904, 8.756, 23.157], [-2.127, 5.454, 23.131], [-4.584, 10.429, 23.167], [1.22, 7.093, 23.136], [-1.274, 12.106, 23.144], [-0.659, 2.561, 23.497], [-3.171, 7.574, 23.487], [-5.653, 12.54, 23.496], [0.165, 9.214, 23.49], [-2.329, 14.217, 23.488], [2.616, 8.482, 24.504], [-4.065, 5.168, 24.518], [-6.516, 10.156, 24.513], [-0.744, 6.853, 24.469], [-3.208, 11.814, 24.52], [1.553, 10.608, 24.856], [-5.105, 7.277, 24.866], [0.725, 3.95, 24.885], [-1.787, 8.969, 24.856], [-4.27, 13.932, 24.852], [-7.383, 7.743, 25.432], [-1.594, 4.426, 25.413], [-4.076, 9.389, 25.451], [1.695, 6.073, 25.411], [-0.748, 11.053, 25.46], [-0.325, 1.969, 26.27], [-2.864, 6.916, 26.262], [-5.331, 11.931, 26.364], [0.485, 8.615, 26.246], [-2.055, 13.538, 26.366], [2.736, 8.208, 26.912], [-3.859, 4.804, 26.917], [-6.329, 9.789, 26.89], [-0.537, 6.441, 26.789], [-2.976, 11.351, 26.877], [1.465, 10.999, 27.301], [-5.286, 7.603, 27.295], [0.499, 4.332, 27.316], [-1.931, 9.22, 27.318], [-4.543, 14.394, 27.211]]}, "structure_relaxed_in_r2scan": {"lattice_angstrom": [[4.154, 8.308, 0.0], [-8.308, 8.308, 0.0], [-0.919, -4.682, 44.189]], "species": ["Rh", "Rh", "Rh", "Rh", "Rh", "Si", "Si", "Si", "Si", "Si", "Rh", "Rh", "Rh", "Rh", "Rh", "Rh", "Rh", "Rh", "Rh", "Rh", "Si", "Si", "Si", "Si", "Si", "Rh", "Rh", "Rh", "Rh", "As", "As", "Rh", "As", "As", "As", "As", "In", "In", "In", "In", "In", "In", "As", "As", "As", "As", "As", "As", "Ga", "Ga", "Ga", "Ga", "Ga", "Ga", "As", "As", "As", "As", "As", "As", "In", "In", "In", "In", "In", "In", "As", "As", "As", "As", "As", "As", "Ga", "Ga", "Ga", "Ga", "Ga", "Ga", "As", "As", "As", "As", "As", "As", "In", "In", "In", "In", "In", "In", "As", "As", "As", "As", "As", "As", "Ga", "Ga", "Ga", "Ga", "Ga", "Ga", "As", "As", "As", "As", "As", "As", "In", "In", "In", "In", "In", "In", "As", "As", "As", "As", "As", "As", "Ga", "Ga", "Ga", "Ga", "Ga", "Ga", "As", "As", "As", "As", "As", "As", "As", "In", "In", "In", "In", "In", "In", "In", "Rh", "Rh", "Rh", "Rh", "Rh", "Si", "Si", "Si", "Rh", "Si", "Si", "Rh", "Rh", "Rh", "Rh", "Rh", "Rh", "Rh", "Rh", "Rh", "Si", "Si", "Si", "Si", "Si", "Rh", "Rh", "Rh", "Rh", "Rh", "Rh", "Rh", "Rh", "Rh", "Rh", "Si", "Si", "Si", "Si", "Si", "Rh", "Rh", "Rh", "Rh", "Rh", "Rh", "Rh", "Rh", "Rh", "Rh", "Si", "Si", "Si", "Si", "Si", "Rh", "Rh", "Rh", "Rh", "Rh", "Rh", "Rh", "Rh", "Rh", "Rh", "Si", "Si", "Si", "Si", "Si", "Rh", "Rh", "Rh", "Rh", "Rh", "Rh", "Rh", "Rh", "Rh", "Rh", "Si", "Si", "Si", "Si", "Si", "Rh", "Rh", "Rh", "Rh", "Rh", "Rh", "Rh", "Rh", "Rh", "Rh", "Si", "Si", "Si", "Si", "Si", "Rh", "Rh", "Rh", "Rh", "Rh"], "cartesian_positions_angstrom": [[-3.494, 14.718, -15.938], [1.437, 4.826, -15.967], [-4.273, 8.079, -15.887], [-1.013, 9.962, -15.899], [-1.971, 3.231, -15.924], [-3.196, 5.92, -15.644], [-2.428, 12.564, -15.543], [-5.798, 10.965, -15.52], [-0.818, 1.039, -15.493], [0.021, 7.784, -15.345], [-6.769, 8.872, -15.009], [2.324, 7.143, -14.874], [-1.002, 5.587, -14.794], [-3.46, 10.536, -14.758], [-0.165, 12.329, -14.507], [0.293, 3.058, -14.227], [-2.139, 8.19, -13.972], [-4.887, 12.932, -13.986], [1.082, 9.824, -13.939], [-5.69, 6.519, -13.861], [-3.903, 15.036, -13.704], [-4.428, 8.527, -13.625], [-2.091, 3.681, -13.621], [1.185, 5.305, -13.617], [-1.309, 10.352, -13.569], [-0.462, 0.549, -13.073], [-5.641, 10.361, -12.878], [0.285, 7.319, -12.84], [-2.285, 12.288, -12.535], [-4.35, 5.206, -12.389], [-6.586, 8.092, -12.06], [-0.695, 4.618, -12.064], [0.397, 2.526, -11.952], [1.702, 8.955, -11.786], [-4.617, 12.263, -11.744], [-1.745, 7.979, -11.634], [-1.902, 10.479, -10.525], [1.585, 6.066, -10.6], [-2.285, 14.05, -10.302], [-2.211, 5.851, -10.145], [-1.982, 2.79, -10.128], [-5.973, 10.295, -10.04], [-4.441, 14.549, -8.85], [0.024, 10.497, -8.662], [-4.334, 6.19, -8.661], [0.088, 2.084, -8.588], [-0.089, 6.231, -8.55], [-3.856, 10.348, -8.612], [-0.081, 12.482, -7.227], [-4.135, 8.27, -7.27], [-4.2, 12.513, -7.366], [-0.001, -0.056, -7.338], [0.031, 4.17, -7.202], [0.037, 8.359, -7.309], [-2.158, 12.479, -5.914], [-6.232, 8.297, -5.945], [2.108, 4.151, -5.899], [2.101, 8.312, -5.93], [-2.107, 4.153, -5.912], [-2.05, 8.304, -5.927], [-2.077, 10.385, -4.323], [-2.077, 14.54, -4.323], [-6.231, 10.385, -4.323], [2.077, 6.231, -4.323], [2.077, 10.385, -4.323], [-2.077, 6.231, -4.323], [0.0, 10.385, -2.726], [-4.154, 6.231, -2.726], [-4.154, 10.385, -2.726], [-4.154, 14.54, -2.726], [0.0, 2.077, -2.726], [0.0, 6.231, -2.726], [0.0, 12.462, -1.363], [-4.154, 8.308, -1.363], [-4.154, 12.462, -1.363], [0.0, 0.0, -1.363], [0.0, 4.154, -1.363], [0.0, 8.308, -1.363], [-2.077, 12.462, 0.0], [-6.231, 8.308, 0.0], [2.077, 4.154, 0.0], [2.077, 8.308, 0.0], [-2.077, 4.154, 0.0], [-2.077, 8.308, 0.0], [-2.077, 10.385, 1.597], [-2.077, 14.54, 1.597], [-6.231, 10.385, 1.597], [2.077, 6.231, 1.597], [2.077, 10.385, 1.597], [-2.077, 6.231, 1.597], [0.0, 10.385, 3.195], [-4.154, 6.231, 3.195], [-4.154, 10.385, 3.195], [-4.154, 14.54, 3.195], [0.0, 2.077, 3.195], [0.0, 6.231, 3.195], [0.0, 12.462, 4.557], [-4.154, 8.308, 4.557], [-4.154, 12.462, 4.557], [0.0, 0.0, 4.557], [0.0, 4.154, 4.557], [0.0, 8.308, 4.557], [-2.072, 12.473, 5.921], [-6.229, 8.289, 5.915], [2.083, 4.152, 5.92], [2.069, 8.331, 5.907], [-2.084, 4.174, 5.913], [-2.078, 8.259, 5.919], [-2.046, 10.358, 7.462], [2.043, 10.413, 7.5], [-6.255, 10.368, 7.502], [2.104, 6.252, 7.487], [-6.187, 6.231, 7.55], [-2.144, 6.203, 7.576], [-4.126, 10.249, 9.017], [0.009, 6.28, 9.055], [-0.046, 2.103, 9.082], [-4.132, 14.582, 9.099], [-0.018, 10.476, 9.126], [-4.184, 6.167, 9.282], [-4.132, 12.372, 10.234], [-0.008, 8.375, 10.383], [0.114, 4.212, 10.372], [-8.249, 8.382, 10.513], [-4.156, 8.294, 10.599], [-0.337, 12.402, 10.681], [-6.128, 12.122, 11.522], [2.073, 8.288, 11.731], [-1.954, 8.393, 11.826], [-2.463, 12.343, 11.951], [-6.218, 8.534, 11.999], [-0.93, 4.224, 12.602], [-3.278, 4.208, 12.82], [2.121, 5.944, 12.958], [-2.974, 14.624, 13.223], [-1.6, 10.061, 13.909], [-6.73, 11.03, 13.923], [-1.246, 7.098, 14.039], [2.144, 9.406, 14.091], [-4.228, 6.314, 14.179], [-3.286, 11.991, 14.34], [-5.796, 8.637, 14.51], [0.172, 4.961, 14.674], [0.648, 11.449, 15.061], [-4.844, 15.092, 15.061], [-4.342, 10.255, 15.637], [-7.79, 8.637, 15.749], [1.202, 6.824, 15.786], [-3.163, 8.108, 15.797], [-1.397, 12.251, 15.772], [-1.846, 4.646, 15.802], [0.003, 8.899, 15.839], [-2.259, 14.419, 15.938], [-5.705, 12.574, 15.97], [-0.634, 2.518, 15.983], [-3.869, 5.294, 16.889], [-0.873, 6.56, 16.928], [-6.401, 10.082, 16.931], [2.566, 8.443, 17.009], [-3.28, 11.926, 17.064], [1.491, 10.49, 17.288], [-4.31, 14.017, 17.283], [-4.972, 7.381, 17.343], [0.781, 3.841, 17.402], [-1.706, 8.828, 17.493], [-0.725, 11.057, 17.807], [1.674, 6.035, 17.986], [-7.386, 7.751, 17.97], [-4.006, 9.474, 18.014], [-1.592, 4.255, 18.066], [-0.333, 1.872, 18.79], [-2.841, 6.966, 18.846], [-5.362, 11.884, 18.801], [0.426, 8.515, 18.732], [-1.921, 13.596, 18.726], [2.795, 8.081, 19.385], [-3.824, 4.765, 19.314], [-6.344, 9.788, 19.386], [-0.544, 6.4, 19.371], [-3.01, 11.523, 19.435], [1.337, 10.885, 19.769], [-5.282, 7.679, 19.761], [0.532, 4.285, 19.79], [-1.945, 9.374, 19.803], [-4.412, 14.268, 19.728], [-7.736, 8.399, 20.772], [-1.949, 5.054, 20.754], [-4.414, 10.118, 20.78], [1.399, 6.734, 20.739], [-1.075, 11.802, 20.748], [-0.878, 2.908, 21.109], [-3.35, 7.983, 21.123], [-5.827, 12.905, 21.113], [-0.038, 9.591, 21.149], [-2.491, 14.563, 21.086], [2.278, 9.108, 21.737], [-4.351, 5.857, 21.735], [-6.868, 10.789, 21.736], [-1.052, 7.458, 21.709], [-3.522, 12.482, 21.749], [-3.12, 3.327, 22.57], [-5.608, 8.314, 22.537], [0.194, 4.974, 22.548], [-2.279, 9.994, 22.562], [-4.79, 14.94, 22.535], [-7.912, 8.742, 23.157], [-2.121, 5.446, 23.154], [-4.584, 10.419, 23.181], [1.216, 7.091, 23.141], [-1.27, 12.104, 23.158], [-0.673, 2.582, 23.516], [-3.179, 7.607, 23.516], [-5.673, 12.551, 23.519], [0.158, 9.246, 23.514], [-2.346, 14.249, 23.514], [2.617, 8.46, 24.5], [-4.05, 5.175, 24.516], [-6.526, 10.115, 24.505], [-0.729, 6.836, 24.471], [-3.201, 11.814, 24.532], [1.556, 10.601, 24.911], [-5.109, 7.304, 24.898], [0.712, 3.948, 24.916], [-1.778, 8.974, 24.916], [-4.281, 13.938, 24.868], [-7.404, 7.729, 25.488], [-1.6, 4.427, 25.47], [-4.074, 9.408, 25.5], [1.696, 6.08, 25.472], [-0.742, 11.075, 25.498], [-0.338, 1.941, 26.279], [-2.853, 6.936, 26.284], [-5.353, 11.895, 26.299], [0.48, 8.624, 26.269], [-2.016, 13.537, 26.339], [2.749, 8.149, 26.924], [-3.85, 4.811, 26.958], [-6.348, 9.787, 26.92], [-0.521, 6.42, 26.803], [-3.002, 11.413, 26.934], [1.453, 10.998, 27.352], [-5.295, 7.601, 27.327], [0.522, 4.3, 27.344], [-1.94, 9.264, 27.365], [-4.503, 14.3, 27.256]]}}], "notes_on_the_results": {"notes": ["at electron barriers under 0.17 eV the Fermi level is inside r²SCAN's own conduction band, whose electrons may hold the barrier up", "along (001) this ordered alloy is a stack of pure planes, and the search tried only three of each face's four endings, so which parent compound's layer meets the contact, and a surplus of up to a plane, may come from that limit or from only a slight preference", "the calculated gap is 0.2 to 0.4 eV narrower than the measured one"]}, "run_times": ["structure search with the learned potential PET-MAD (245 atoms): 847 s on 16 vCPUs (Intel Xeon).", "r²SCAN relaxation of a contact's cell in our DFT code (245 atoms): 280 s on 32 vCPUs (Intel Xeon).", "r²SCAN single point of a contact's cell in our DFT code (245 atoms): 106 s on 60 vCPUs (AMD EPYC).", "r²SCAN single point of the bulk semiconductor in our DFT code (4 atoms): 7 s on 16 vCPUs (Intel Xeon).", "r²SCAN single points of the bulk references in our DFT code, 6 runs (1 to 12 atoms): 4 to 27 s each on 8 vCPUs (AMD EPYC, Intel Xeon).", "r²SCAN single points of the bulk references in our DFT code (2 atoms): 4 s on 16 vCPUs (AMD EPYC)."]}